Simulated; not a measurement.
{"formula": "Tl3AsSe3", "space_group": "R3m", "property": "the elastic constants, and the bulk, shear and Young's moduli", "method": {"name": "small strains, starting from the crystal as relaxed in LDA", "program": "our DFT code", "run_in": "LDA", "as_run": ["Our DFT code strained the relaxed crystal, in LDA."], "in_general": "The cell is strained slightly along each independent direction, its atoms are relaxed, and the elastic constants are read from the stresses, in the ground state's own method and magnetic order. The moduli are Hill's means for a dense polycrystal at 0 K. They say how a perfect crystal gives at first, and nothing of when it yields or breaks. Our DFT code, VASP or ABINIT gives the forces and stresses, and our own scripts fit the constants to them. Outside our DFT code they also relax the atoms, and they correct VASP's stress for its cutoff."}, "notes": ["Our DFT code strained the relaxed crystal, in LDA."], "structure": {"cell": {"a": 9.562, "c": 7.008}, "sites": [["Tl", "9b", 0.1259, 0.8741, 0], ["As", "3a", 0, 0, 0.5928], ["Se", "9b", 0.1292, 0.8708, 0.438]], "relaxed_in": "LDA", "starting_structure": "a calculated one from the Materials Project"}, "values": {"bulk_modulus_in_GPa": 30, "shear_modulus_in_GPa": 7, "Young's_modulus_in_GPa": 21}, "notes_on_the_results": {"notes": ["Elastic constants in GPa (atoms relaxed under strains of about 1%, x along a and y in the plane of a and b): C₁₁ = 38.8, C₁₂ = 22.5, C₁₃ = 27.2, C₃₃ = 38.6, C₄₄ = 8.6, C₁₄ = 0.6.", "A polycrystal, by Hill's mean: bulk modulus 29.9 GPa, shear modulus 7.5 GPa, Young's modulus 20.8 GPa, Poisson's ratio 0.38."]}, "run_times": {"this_calculation": ["Our DFT code, LDA relaxation in a fixed cell for the elastic constants, 5 runs (7 atoms, 12×12×12 k-mesh): from 16 s (2 steps) to 4.1 min (16 steps) on 16 vCPUs (AMD EPYC), summing to 10 min.", "Our DFT code, LDA single point for the elastic constants (7 atoms, 12×12×12 k-mesh): 29 s on 4 vCPUs (Intel Xeon).", "Together these used 2.7 vCPU-hours."]}}